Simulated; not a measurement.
{"formula": "BiRuS", "space_group": "P2_1/c", "property": "electronic permittivity and Born charges", "method": {"name": "HSE06 perturbation theory, with the ions held, on the structure from r²SCAN", "program": "dft", "known_error": "In our tests of HSE06 on 19 crystals without moments, the electronic permittivity was typically 2% from the measured one, and at worst 35% too low."}, "notes": ["The indices and the reflectance, at normal incidence, hold well below the gap and above the vibrations, and the polarisability is by Clausius and Mossotti's relation. A single permittivity is a mean over directions, and the single index and the reflectance follow from the mean electronic permittivity. The principal indices are listed lowest first, and the birefringence is their spread.", "Tensors have x along a and y in the plane of a and b, and a Born tensor is that of the atom at its site's listed position, with a row for each direction of the field.", "The structure's stability wasn't tested in HSE06.", "The values leave out spin–orbit coupling.", "The remaining notes are on the crystal's structure and ground state.", "Without spin–orbit coupling, the gap in r²SCAN of a compound of Pb, Bi or Po can be far wider than the real one, as it is in PbTe and Bi₂Te₃."], "caution": "Some of these results are doubtful; see the notes after them.", "structure": {"cell": {"a": 6.388, "b": 6.267, "c": 6.367, "beta": 111.98}, "sites": [["Bi", "4e", 0.1489, 0.1317, 0.3689], ["Ru", "4e", 0.3056, 0.52, 0.3053], ["S", "4e", 0.3571, 0.6352, 0.6742]], "relaxed_in": "r²SCAN", "starting_structure": "a guess, made by putting other elements into another crystal's structure, and relaxing or resizing it with learned potentials"}, "values": {"electronic_permittivity": 20.8, "refractive_index": 4.56, "principal_refractive_indices": [4.441, 4.611, 4.638], "birefringence": 0.198, "reflectance_below_the_gap": 0.41, "electronic_polarisability_Å3_per_formula_unit": 12.3, "electronic_permittivity_tensor": [[20.7, 0, 0.9], [0, 21.3, 0], [0.9, 0, 20.6]], "born_charges_e": [{"site": "Bi", "mean": 3.52, "tensor": [[3.43, -0.19, 0.03], [-0.16, 3.27, 0.33], [-0.4, -0.12, 3.85]]}, {"site": "Ru", "mean": -5.48, "tensor": [[-5.59, 0.67, -0.4], [0.56, -4.79, -0.8], [-0.37, -0.1, -6.07]]}, {"site": "S", "mean": 1.97, "tensor": [[2.16, 0.13, 0.36], [0.5, 1.52, 0.25], [0.77, -0.04, 2.22]]}]}, "ground_state": {"method": "r²SCAN", "program": "dft", "energy_above_hull_meV_per_atom": 0, "magnetic_order": "none"}, "notes_on_the_results": {"notes": ["Where the gap without exact exchange is narrow or closed, as it is here, HSE06's electronic permittivity can be far off. In our test on PbS, as HSE06 relaxed it, it was 24% too low."]}, "run_times": {"this_property": ["HSE06 single point (12 atoms, 36 k-points): 21 s on 16 vCPUs (AMD EPYC).", "HSE06 DFPT permittivity and Born charges with their ground state (12 atoms, 36 k-points, further k-points of its own for the field's response): 2.9 min on 32 vCPUs (Intel Xeon).", "Together these used 99 vCPU-minutes."]}}